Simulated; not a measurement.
{"formula": "Hf3PN6", "space_group": "Cmc2_1", "property": "electric field gradients and quadrupole couplings", "method": {"name": "r²SCAN", "program": "dft", "known_error": "In our tests on 74 crystals, 83 quadrupole couplings of various elements lay typically 10% from the measured ones, and within 25% four times in five, though small ones can be far off."}, "notes": ["The gradients are for atoms at rest. Vzz is the tensor's principal value of largest size. A coupling is the size of eQVzz/h, for the isotope's tabulated quadrupole moment Q (Stone, IAEA, INDC(NDS)-0833, 2021). A site's number counts its element's sites in the structure's order.", "Spin–orbit coupling is left out, which can move the gradients at and beside Hf. In our tests it moved some heavy elements' by next to nothing, and Bi's in Bi₂Se₃ by over half."], "caution": "Some of these results are doubtful; see the notes after them.", "values": {"sites": {"Hf1": {"Vzz_1e21_V_per_m2": 7.26, "asymmetry": 0.44, "isotope": "177Hf", "quadrupole_coupling_size_MHz": 591, "highest_NQR_line_MHz": 124}, "Hf2": {"Vzz_1e21_V_per_m2": -25.5, "asymmetry": 0.62, "isotope": "177Hf", "quadrupole_coupling_size_MHz": 2078, "highest_NQR_line_MHz": 427}, "P": {"Vzz_1e21_V_per_m2": -0.87, "asymmetry": 0.35}, "N1": {"Vzz_1e21_V_per_m2": 3.45, "asymmetry": 0.28, "Vzz_axis": "towards a neighbouring P", "isotope": "14N", "quadrupole_coupling_size_MHz": 1.7, "highest_NQR_line_MHz": 1.39}, "N2": {"Vzz_1e21_V_per_m2": 1.61, "asymmetry": 0.11, "Vzz_axis": "towards a neighbouring P", "isotope": "14N", "quadrupole_coupling_size_MHz": 0.798, "highest_NQR_line_MHz": 0.621}, "N3": {"Vzz_1e21_V_per_m2": 2.45, "asymmetry": 0.08, "Vzz_axis": "towards a neighbouring P", "isotope": "14N", "quadrupole_coupling_size_MHz": 1.21, "highest_NQR_line_MHz": 0.935}, "N4": {"Vzz_1e21_V_per_m2": 6.69, "asymmetry": 0.23, "Vzz_axis": "along c", "isotope": "14N", "quadrupole_coupling_size_MHz": 3.31, "highest_NQR_line_MHz": 2.67}}}, "structure": {"cell": {"a": 8.611, "b": 10.758, "c": 4.886}, "sites": [["Hf", "4a", 0, 0.1068, 0], ["Hf", "8b", 0.187, 0.392, 0.0475], ["P", "4a", 0, 0.3035, 0.5927], ["N", "4a", 0, 0.2891, 0.2629], ["N", "4a", 0, 0.4467, 0.7186], ["N", "8b", 0.1514, 0.2392, 0.7415], ["N", "8b", 0.1604, 0.0121, 0.2845]], "relaxed_in": "r²SCAN", "starting_structure": "a calculated one from the Alexandria database"}, "ground_state": {"method": "r²SCAN", "program": "dft", "energy_above_hull_meV_per_atom": 74, "magnetic_order": "none"}, "notes_on_the_results": {"notes": ["By Löwdin's projections, N1's p orbital along the axis of Vzz holds 1.36 electrons, and the two across it 1.54 each on average; N3's p orbital along the axis of Vzz holds 1.38 electrons, and the two across it 1.51 each on average; N4's p orbital along the axis of Vzz holds 1.18 electrons, and the two across it 1.49 each on average. These counts move charge from anions to cations, so they compare only between sites with like neighbours, and to about 0.03 electron. In our tests such counts followed large changes of a gradient, but not always those of about 10%.", "At Hf1, Hf2 and P, a coarser mesh of k-points may change the gradient by up to a quarter, or by 0.04 × 10²¹ V/m² where it is small."]}, "run_times": {"this_property": ["r²SCAN single point with electric field gradients, 2 runs (20 atoms): 16 s (360 k-points) and 60 s (840 k-points) on 16 vCPUs (AMD EPYC).", "r²SCAN single point (20 atoms, 360 k-points): 31 s on 16 vCPUs (AMD EPYC).", "Together these used 29 vCPU-minutes."]}}